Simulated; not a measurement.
{"formula": "Sr6RhAu2", "space_group": "P2_1/c", "property": "plasma frequency and Fermi velocity", "method": {"name": "r²SCAN", "program": "The DFT code and BoltzTraP2 26.3.1", "known_error": "In our tests on 28 metals, its plasma frequencies missed the measured ones by 13% in the median and were mostly too high, most of all in the magnets Fe and FeSn, at 1.7 and 2.6 times the measured."}, "notes": ["BoltzTraP2 interpolated the bands from 1806 irreducible k-points. The sums over the Fermi surface are at 300 K, without spin–orbit coupling. The plasma frequency is Drude's, unscreened. All electrons are taken to have one mean free path λ, which isn't calculated. Correlations that make electrons heavier are left out."], "structure": {"cell": {"a": 7.445, "b": 8.189, "c": 13.018, "beta": 122.86}, "sites": [["Sr", "4e", 0.0897, 0.0474, 0.2437], ["Sr", "4e", 0.2357, 0.6888, 0.0719], ["Sr", "4e", 0.3871, 0.1701, 0.0656], ["Rh", "2a", 0, 0, 0], ["Au", "4e", 0.3032, 0.1143, 0.753]], "relaxed_in": "r²SCAN", "starting_structure": "a calculated one from the Alexandria database"}, "values": {"plasma_frequency_eV": 1.82, "rms_fermi_velocity_1e5_m_per_s": 2.93, "resistivity_times_mean_free_path_1e-16_ohm_m2": 48.1, "lowest_plasma_frequency_eV": 1.45, "highest_plasma_frequency_eV": 1.99, "resistivity_times_mean_free_path_along_best_axis_1e-16_ohm_m2": 40.2, "resistivity_times_mean_free_path_along_worst_axis_1e-16_ohm_m2": 69.5}, "ground_state": {"method": "r²SCAN", "program": "dft", "energy_above_hull_meV_per_atom": 10, "magnetic_order": "none"}, "notes_on_the_results": {"notes": ["The plasma frequency is 1.99 eV at 15° from c, 1.96 along b and 1.45 at 15° from the normal to the bc plane, with a root mean square of 1.82. On their own k-mesh, these sums have 0.55 states per eV and atom at the Fermi level.", "The resistivity times λ is 40.2 × 10⁻¹⁶ Ω m² at 11° from c, 43.3 along b and 69.5 at 11° from the normal to the bc plane, with a harmonic mean of 48.1."]}, "run_times": {"this_property": ["r²SCAN single point with band energies, 11 runs (18 atoms, 72 k-points): from 25 s (bands at 40 k-points) to 2.0 min (bands at 320 k-points) on 16 vCPUs, summing to 14 min.", "BoltzTraP2, band interpolation and Boltzmann transport, 5 runs (18 atoms, 10 bands): from 2 s (40 irreducible k-points) to 13 s (1,806 irreducible k-points) on 4 vCPUs (AMD EPYC), summing to 22 s.", "Together these used 3.8 vCPU-hours."]}}